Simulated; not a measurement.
{"formula": "NbNi4P16", "space_group": "C2/c", "property": "surface energy and work function", "of": {"face": "(0 0 1)", "termination": "half a plane of Nb, with P at 0.35 Å beneath it as cut"}, "method": {"name": "r²SCAN on a slab", "program": "dft", "known_error": "In our r²SCAN tests, work functions were 0.2 eV too low on average and up to 0.7 (37 faces of 16 crystals), and five elements' mean surface energies within 21% of measurement; compounds' are untested."}, "notes": ["The slab has no spin, so any moment that Ni would take up at the face is left out.", "The surface stress is rough: in our test on one face of a metal, it went from 0.8 to 1.9 N/m with the mesh and the thickness.", "The cut leaves half of one plane on each side, and a face that ends in a whole plane can have very different values.", "The cut breaks 7.1 Nb–P (2.53 to 2.59 Å) and 7.1 Ni–P (2.31 Å) bonds per nm², for the two new faces together.", "The slab is bare and stoichiometric. A learned potential (PET-OMat) chose its cut and starting positions, from which r²SCAN relaxed it. A reconstruction may have been missed, and no other thickness was tried."], "values": {"surface_energy_J_per_m2": 1.11, "work_function_eV": 4.32, "tensile_surface_stress_averaged_over_directions_N_per_m": 1.1, "outer_atoms_move_out_from_slab_middle_A": {"Nb": -0.22}}, "structure": {"cell": {"a": 19.727, "b": 5.71, "c": 11.197, "beta": 100.72}, "sites": [["Nb", "4e", 0, 0.1056, 0.25], ["Ni", "8f", 0.1073, 0.4048, 0.5739], ["Ni", "8f", 0.2494, 0.0555, 0.1291], ["P", "8f", 0.0034, 0.2441, 0.6043], ["P", "8f", 0.0638, 0.2219, 0.0797], ["P", "8f", 0.0633, 0.4512, 0.3693], ["P", "8f", 0.1234, 0.0021, 0.8397], ["P", "8f", 0.1423, 0.0369, 0.5421], ["P", "8f", 0.142, 0.3691, 0.7814], ["P", "8f", 0.2126, 0.4362, 0.0535], ["P", "8f", 0.2225, 0.1629, 0.3132]], "relaxed_in": "r²SCAN", "starting_structure": "a calculated one from the Materials Project", "slab": {"atoms": 84, "thickness_A": 11.0, "surface_cell": {"a": 5.71, "b": 19.73, "gamma": 90.0}}}, "ground_state": {"method": "r²SCAN", "program": "dft", "energy_above_hull_meV_per_atom": 2, "magnetic_order": "none"}, "notes_on_the_results": {"notes": ["Another cut of this face gives 0.9 J/m²."]}, "run_times": {"this_property": ["The learned potential PET-OMat, first guess at the structure, which DFT may not use (42 atoms): 13 s on 4 vCPUs (AMD EPYC).", "The learned potential PET-OMat, screening and relaxations of candidate slabs, 5 runs: from 72 s (at most 112 atoms, 1 face) to 4.8 min (at most 200 atoms, 6 faces) on 16 vCPUs, summing to 12 min.", "r²SCAN relaxation in a fixed cell, 4 runs (cell with vacuum, 6 steps): from 1.8 min (42 atoms, 28 k-points) to 5.0 min (84 atoms, 28 k-points) on 16 vCPUs, summing to 11 min.", "r²SCAN single point, 8 runs: from 59 s to 3.0 min (both of those: 42 atoms, 360 k-points) on 16 vCPUs, summing to 17 min.", "Together these used 11 vCPU-hours.", "These runs were for 4 cuts of its faces together."]}}